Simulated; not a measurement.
{"formula": "LaY2Ge4", "space_group": "Immm", "property": "electric field gradients and quadrupole couplings", "method": {"name": "r²SCAN", "program": "dft", "known_error": "In our tests on 74 crystals, 83 quadrupole couplings of various elements lay typically 10% from the measured ones, and within 25% four times in five, though small ones can be far off."}, "notes": ["The gradients are for atoms at rest. Vzz is the tensor's principal value of largest size. A coupling is the size of eQVzz/h, for the isotope's tabulated quadrupole moment Q (Stone, IAEA, INDC(NDS)-0833, 2021). A site's number counts its element's sites in the structure's order."], "caution": "Some of these results are doubtful; see the notes after them.", "values": {"sites": {"La": {"Vzz_1e21_V_per_m2": 5.42, "asymmetry": 0.76, "Vzz_axis": "along c", "isotope": "139La", "quadrupole_coupling_size_MHz": 27.0, "highest_NQR_line_MHz": 5.43}, "Y": {"Vzz_1e21_V_per_m2": 0.59, "asymmetry": 0.16}, "Ge1": {"Vzz_1e21_V_per_m2": -14.2, "asymmetry": 0.34, "isotope": "73Ge", "quadrupole_coupling_size_MHz": 67.4, "highest_NQR_line_MHz": 11.1}, "Ge2": {"Vzz_1e21_V_per_m2": -10.5, "asymmetry": 0.46, "isotope": "73Ge", "quadrupole_coupling_size_MHz": 49.6, "highest_NQR_line_MHz": 8.12}}}, "structure": {"cell": {"a": 4.049, "b": 4.374, "c": 18.307}, "sites": [["La", "2a", 0, 0, 0], ["Y", "4j", 0.5, 0, 0.1818], ["Ge", "4i", 0, 0, 0.4313], ["Ge", "4j", 0.5, 0, 0.3413]], "relaxed_in": "r²SCAN", "starting_structure": "a calculated one from the Alexandria database"}, "ground_state": {"method": "r²SCAN", "program": "dft", "energy_above_hull_meV_per_atom": 23, "magnetic_order": "none"}, "notes_on_the_results": {"notes": ["At Y, Ge1 and Ge2, a coarser mesh of k-points may change the gradient by up to a quarter, or by 0.04 × 10²¹ V/m² where it is small."]}, "run_times": {"this_property": ["r²SCAN single point with electric field gradients, 2 runs (7 atoms): 14 s (1,296 k-points) and 19 s (2,560 k-points) on 16 vCPUs (AMD EPYC)."]}}